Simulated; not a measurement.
{"formula": "C8H12MnN2O4S", "space_group": "Pmc2_1", "property": "relaxed structure and formation energy", "method": {"name": "r²SCAN+rVV10", "program": "dft", "known_error": "On molecular and organic crystals with hydrogen in our tests, none with a Hubbard U, it put 14 formation energies 0.1 eV per atom below their measured enthalpies, and made volumes 5% too small, on average. Its competing phases and elements may have used any of our builds. Put on one zero, their energies agreed within 0.13 meV per atom in nine of ten, but about one magnetic run in fifty ended in another state."}, "notes": ["The hull is built from a list of measured and predicted phases of these elements, in the same method. Most of those were relaxed by a learned potential and then loosely by DFT, which in a few left the potential's cell as it was.", "In our tests the cohesive energies of 22 transition metals missed by 0.4 eV per atom on average, and a compound carries its elements' errors in proportion.", "The formation energy leaves out zero-point energy, which matters with so much hydrogen, and in our tests those of compounds rich in N–H bonds lay 0.06 to 0.19 eV per atom below their measured enthalpies.", "An organic compound can lie far above the hull and still keep, since its bonds change only over high barriers.", "The groups are judged by their atoms' distances, and leave out bonds to metals.", "A label such as H1 counts that element's sites, in the structure's order.", "Our list of phases has no other structure of this formula, so none was compared.", "Its gap is called direct or indirect in the zone of the magnetic cell, which is twice as large as the crystal's primitive cell and folds its bands.", "Without a U, the gap in r²SCAN+rVV10 of a compound with moments on an open d shell can be several times too narrow.", "r²SCAN+rVV10 can choose the wrong magnetic order, or give one to a crystal that really has none."], "values": {"formation_energy_eV_per_atom": -0.476, "energy_above_hull_meV_per_atom": 146, "cohesive_energy_eV_per_atom": 4.66, "band_gap_eV": 2.98, "gap_is_direct": true, "least_direct_gap_eV": 2.98, "density_g_per_cm3": 1.85, "volume_Å3_per_atom": 9.2, "magnetic_order": "antiferromagnetic", "kind_of_order_is_decided_in_this_method": true, "net_moment_μB_per_formula_unit": 0.0, "covalent_groups_of_non_metals_per_formula_unit": {"C8H12N2": 1, "SO4": 1}, "dimensions_of_bonding": 3, "is_polar": true, "nearest_neighbours_Å": {"N–H": 1.02, "H–C": 1.09, "C–C": 1.39, "O–S": 1.48, "Mn–O": 2.14}, "neighbours": {"N": "2 H at 1.02 Å (105° apart), 1 C at 1.47 Å and 1 Mn at 2.20 Å (C–N–Mn 116°)", "H1, H2, H3, H4 and H5": "1 C at 1.09 to 1.10 Å", "H6": "1 N at 1.02 Å, facing 1 O at 2.43 Å (N–H···O 120°)", "H7": "1 N at 1.02 Å, facing 1 O at 2.09 Å (N–H···O 140°)", "Mn": "4 O (1 at 2.14, 1 at 2.15 and 2 at 2.30 Å) and 2 N at 2.20 Å [MnO₄N₂ octahedron, angles 63 to 109°]", "C1, C2 and C4": "1 H at 1.09 Å and 2 C at 1.39 to 1.40 Å (C–C–C 120 to 122°)", "C3": "3 C (1 at 1.39, 1 at 1.40 and 1 at 1.51 Å)", "C5": "2 H at 1.09 and 1.10 Å (106° apart), 1 N at 1.47 Å and 1 C at 1.51 Å (N–C–C 116°)", "O1, O2 and O3": "1 S at 1.48 to 1.49 Å and 1 Mn at 2.14 to 2.30 Å (S–O–Mn 95 to 134°)", "S": "4 O (3 at 1.48 and 1 at 1.49 Å)"}, "lowest_mixture_of_other_formulas": [{"formula": "(NH4)2CO3·H2O", "space_group": "Pnma", "share_of_atoms": 0.304, "formation_energy_eV_per_atom": -0.855, "structure_is_from": "OQMD"}, {"formula": "C", "share_of_atoms": 0.268}, {"formula": "NH3·H2O", "space_group": "Pbca", "share_of_atoms": 0.25, "formation_energy_eV_per_atom": -0.675}, {"formula": "H2O", "space_group": "R-3", "share_of_atoms": 0.107, "formation_energy_eV_per_atom": -1.067, "structure_is_from": "the Materials Project"}, {"formula": "MnS", "space_group": "F-43m", "share_of_atoms": 0.071, "formation_energy_eV_per_atom": -1.103, "structure_is_from": "the Materials Project"}], "energy_above_that_mixture_meV_per_atom": 146}, "structure": {"cell": {"a": 10.991, "b": 4.852, "c": 9.663}, "sites": [["N", "4c", 0.3374, 0.0652, 0], ["H", "2a", 0, 0.1215, 0.3566], ["H", "2a", 0, 0.3897, 0.7108], ["H", "4c", 0.1951, 0.4271, 0.1248], ["H", "4c", 0.2122, 0.1989, 0.4053], ["H", "4c", 0.2405, 0.111, 0.8181], ["H", "4c", 0.326, -0.0134, 0.6012], ["H", "4c", 0.3607, 0.2685, 0.0009], ["Mn", "2b", 0.5, 0.1445, 0.4194], ["C", "2a", 0, 0.0424, 0.9333], ["C", "2a", 0, 0.451, 0.1319], ["C", "4c", 0.1107, 0.143, 0.9818], ["C", "4c", 0.1102, 0.349, 0.0825], ["C", "4c", 0.2253, 0.0223, 0.9209], ["O", "2b", 0.5, 0.1188, 0.7422], ["O", "2b", 0.5, 0.4709, 0.5696], ["O", "4c", 0.3911, 0.4503, 0.2855], ["S", "2b", 0.5, 0.4218, 0.7218]], "relaxed_in": "r²SCAN+rVV10", "before_relaxation": {"source": "a measured one from the Crystallography Open Database", "space_group": "Pmc2_1", "cell": {"a": 10.985, "b": 4.953, "c": 9.803}, "sites": [["N", "4c", 0.3322, 0.071, 0], ["H", "2a", 0, 0.1082, 0.3406], ["H", "2a", 0, 0.4627, 0.6972], ["H", "4c", 0.1861, 0.3766, 0.1083], ["H", "4c", 0.2303, 0.1821, 0.3931], ["H", "4c", 0.2513, 0.0955, 0.82], ["H", "4c", 0.3176, 0.0065, 0.578], ["H", "4c", 0.3439, 0.2444, 0.0024], ["Mn", "2b", 0.5, 0.1387, 0.396], ["C", "2a", 0, 0.023, 0.913], ["C", "2a", 0, 0.406, 0.125], ["C", "4c", 0.1104, 0.118, 0.9655], ["C", "4c", 0.1104, 0.311, 0.0721], ["C", "4c", 0.2353, 0.01, 0.9059], ["O", "2b", 0.5, 0.139, 0.7417], ["O", "2b", 0.5, 0.448, 0.5503], ["O", "4c", 0.3933, 0.444, 0.2552], ["S", "2b", 0.5, 0.426, 0.7017]]}}, "measured": ["Measured at 293 K: a = 10.985 Å, b = 4.953 Å and c = 9.803 Å (New Journal of Chemistry, 2018; COD 7057829). The relaxed volume is 3.4% smaller. In the measured cell, the relaxed fractional coordinates put every atom but H within 0.24 Å of its measured place, and every H within 0.37 Å. A measured place of H is often rough, above all where it was found with X-rays, which hardly see H and put it too near the atom that it is bonded to. One Mn atom's 2 nearest N in the measured crystal lie at a mean of 2.35 Å, and in the relaxed one the same atoms lie at a mean of 2.20 Å. Either the calculation or the measurement may be at fault, since published coordinates are often much less sure than the cell."], "notes_on_the_results": {"notes": ["DFT reaches this structure both by itself and after a learned potential has taken the relaxation's first steps. No distortion of lower symmetry was looked for, except any that an order of spins or orbitals brings, so the crystal may be unstable against one.", "Through its 2 N and 4 O, Mn shares an edge with 1 S, and corners with 2 S. Through its 4 O, S shares an edge with 1 Mn, and corners with 2 Mn. That count leaves out C.", "The formation energy is relative to N₂ molecules, H₂ molecules, antiferromagnetic δ-Mn (lower in r²SCAN+rVV10 than its usual form), graphite, O₂ molecules and orthorhombic S₈.", "The MnS in the mixture lies 13 meV per atom below its usual form, which is in space group Fm-3m (COD 9008675)."]}, "run_times": {"relaxation_and_ground_state": ["The learned potential PET-OMat, first guess at the structure, which DFT may not use (56 atoms): 18 s on 4 vCPUs (AMD EPYC).", "r²SCAN+rVV10 single point, 19 runs (spin-polarised): from 13 s (56 atoms, 24 k-points, light settings) to 51 s (112 atoms, 3×3×3 k-mesh, light settings) on 16 vCPUs (AMD EPYC), summing to 9.6 min.", "r²SCAN+rVV10 relaxation, 2 runs (56 atoms, spin-polarised, 10 steps): 48 s (12 k-points) and 56 s (24 k-points) on 16 vCPUs (AMD EPYC).", "r²SCAN+rVV10 single point with band energies, 2 runs (112 atoms, 36 k-points, spin-polarised): 1.9 min (bands at 20 k-points) and 3.6 min (bands at 53 k-points) on 16 vCPUs (AMD EPYC).", "Together these used 4.5 vCPU-hours."]}}